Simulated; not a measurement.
{"series": "Selective deposition: a molecule's loss from a layer of PhPO₃H₂ [phenylphosphonic acid] on each surface, by heat", "what_changes": "the surface", "about": "These values are gathered from the members' own records, and the series may have further members that aren't given here. A pair of members is compared in the methods that have both. The methods disagree on it if two put it in opposite orders, each by more than any stated margin, and it's otherwise too close to tell if one is within that margin. Signs are counted likewise. A percentage is null where the mean size is within the margin. Agreement between methods doesn't show that they're right.", "quantities": [{"quantity": "the energy of the fastest reaction's top, from the reactants, in eV", "methods_and_checks": ["Each member is the first loss from one small, full layer, of a molecule from its better-held half (or of the nearest pairs, for a disulfide). A molecule's going back as it came is left out of the losses by heat. Which sorts were searched depends on what lies near those molecules, such as a proton of the face's, so a difference between members may be their packings' doing. A lower path, or another reaction altogether, may exist. Plane-wave PAW DFT on slabs in the DFT code. Learned potentials proposed the structures, r²SCAN+rVV10 converged them, and any other method is a single point on those. Energies have no zero-point terms. The fastest of the searched reactions is taken for each member, by transition-state theory at 250 °C and 10 Pa, so its sort can change along the series. No rate can exceed the gas's collisions with a site. A star marks what is bound to the surface, and an amorphous face is one small patch, whose sites may not be typical. A product can fall back until its by-product leaves, or until a further step uses it up, which is assumed to take a second. An H atom that splits off an arriving molecule on a metal is assumed not to return. This method's transition states missed our check against measurements: r²SCAN+rVV10 put 18 of 19, mostly of small molecules on silicon and metals, lower against the gas than experiments do, and was off by 0.38 eV on average (76% of their mean size, or 3.7 decades in a rate at 250 °C), and rev-vdW-DF2 by 0.30 eV (59%). A second check judged r²SCAN+rVV10's mean errors by pass marks that we fixed beforehand. Its measurements are mostly of small molecules, and its desorptions mostly of weakly bound ones, near 200 K. The 55 free-energy barriers to desorption from metals were 22% off, mostly too high, which passes, but is no better than guessing one value for all (rev-vdW-DF2 was 30% off, mostly too low, and misses). Without Au and Ag r²SCAN+rVV10's error is 32%, which would miss. The 31 on bare oxides and graphite were 18% off, which passes (rev-vdW-DF2 was 29% off, and misses). The 20 prefactors of desorption were 1.5 decades off, mostly too high, which only just passes, but is no better than guessing one value for all. The 16 free-energy barriers to a first reaction on metals were 26% off, mostly too low, which misses (rev-vdW-DF2 was 26% off, mostly too low, and misses). The 14 free-energy barriers to a layer's decomposition on metals were 51% off, mostly too high, which misses, and is no better than guessing one value for all (rev-vdW-DF2 was 50% off, and misses). The worst was four times too high, in a perfect layer that left its fragments no free site, and 3 more layers gave no value. The 10 chances that a precursor reacts at a collision were 4.2 decades off, too high in 8, which misses, and is no better than guessing one value for all (rev-vdW-DF2 was 4.0 decades off, too high in 8, and misses). About half of those references are our estimates from the dose that saturates a face, whereas the calculation is for its best site. The 12 chances that H₂ or CH₄ reacts at a collision with a metal were 1.6 decades off, too high in 12, which passes (rev-vdW-DF2 was 1.0 decades off, too high in 10, and passes). The 43 full layers' densities were 27% off, which misses. On metals the outcome was right for 42 of 43 molecules that react on heating, and 18 of 27 that leave whole, which misses. Another 5 of its slowest cases hadn't ended. No rate was checked for a precursor of Mo, Ru or Hf, on a native oxide, or for any precursor on a layer. These are calculated steps on ideal slabs, and no forecast of whether or where a film grows, even where the methods agree. A rule that we built on such steps called 22 of 50 published cases of selective deposition rightly (44%), where always saying “no selectivity” gets 25."], "members": [{"member": "amorphous Al₂O₃ with 7.2 OH per nm²", "note": "C₆H₆O₃P* + H* → C₆H₆ + HO₃P*. A stretch of its way has no located saddle, and a higher one may lie there. Another reaction is quicker, but mostly turns back (C₆H₆O₃P* + H* → PhPO₃H₂). The layer is crowded, in that its weakest molecule gains 0.7 eV less than a lone one in r²SCAN+rVV10. Any one molecule's loss can relieve that, so a fast loss may only thin the layer.", "r²SCAN+rVV10": 2.77, "rev-vdW-DF2": 2.61, "optB88-vdW": 2.78, "HSE06-D3(BJ)": 2.83, "ωB97M-V": 2.96}, {"member": "amorphous HfO₂ with 6.7 OH per nm²", "note": "C₆H₆O₃P* + H* → C₆H₆ + HO₃P*. In r²SCAN+rVV10 its products lie 0.23 eV above that top, which can matter more to its rate. The layer is crowded, in that its weakest molecule gains 1.1 eV less than a lone one in r²SCAN+rVV10. Any one molecule's loss can relieve that, so a fast loss may only thin the layer.", "r²SCAN+rVV10": 2.53, "rev-vdW-DF2": 2.3, "optB88-vdW": 2.25, "HSE06-D3(BJ)": 2.77, "ωB97M-V": 2.71}, {"member": "bare Cu(111)", "note": "2 PC₆H₆O₃* → PC₆H₆O₂* + PC₆H₅O₃* + HO*. Its cell is the wider one. In 2 PC₆H₆O₃* → PC₆H₆O₂* + PC₆H₅O₃* + HO* nothing was followed to the gas. Its products lie where the path ended, which may be far above their lowest places. So the molecule may decompose nearly as fast as it crosses that top. An acid's layer on a metal may also decompose by C–H scission, which wasn't searched, and so may go far sooner than this.", "r²SCAN+rVV10": 2.5, "rev-vdW-DF2": 2.53, "optB88-vdW": 2.65}, {"member": "bare TiN(100)", "note": "2 PC₆H₆O₃* → PC₆H₆O₂* + PC₆H₅O₃* + HO*. A stretch of its way has no located saddle, and a higher one may lie there. Its cell is the wider one. In 2 PC₆H₆O₃* → PC₆H₆O₂* + PC₆H₅O₃* + HO* nothing was followed to the gas. Its products lie where the path ended, which may be far above their lowest places. So the molecule may decompose nearly as fast as it crosses that top. An acid's layer on a metal may also decompose by C–H scission, which wasn't searched, and so may go far sooner than this. ", "rev-vdW-DF2": 1.77, "optB88-vdW": 1.64}, {"member": "methylated amorphous SiO₂ (a model of SiOCH), with 2.8 Si–CH₃ and 1.4 OH per nm²", "note": "C₆H₆O₃P* + H* → C₆H₆ + HO₃P*. A stretch of its way has no located saddle, and a higher one may lie there. Its top has no imaginary vibration among the atoms that were moved, so it's very flat, or needs more of the face to move. Bonds other than its own changed too, and the energies include that.", "r²SCAN+rVV10": 3.19, "rev-vdW-DF2": 2.98, "optB88-vdW": 3.04, "HSE06-D3(BJ)": 3.43, "ωB97M-V": 3.43}]}, {"quantity": "the fastest reaction's effective free-energy barrier G at 250 °C, in eV, such that its rate for a site is (kT/h) exp(−G/kT)", "methods_and_checks": ["Each member is the first loss from one small, full layer, of a molecule from its better-held half (or of the nearest pairs, for a disulfide). A molecule's going back as it came is left out of the losses by heat. Which sorts were searched depends on what lies near those molecules, such as a proton of the face's, so a difference between members may be their packings' doing. A lower path, or another reaction altogether, may exist. Plane-wave PAW DFT on slabs in the DFT code. Learned potentials proposed the structures, r²SCAN+rVV10 converged them, and any other method is a single point on those. Energies have no zero-point terms. The fastest of the searched reactions is taken for each member, by transition-state theory at 250 °C and 10 Pa, so its sort can change along the series. No rate can exceed the gas's collisions with a site. A star marks what is bound to the surface, and an amorphous face is one small patch, whose sites may not be typical. A product can fall back until its by-product leaves, or until a further step uses it up, which is assumed to take a second. An H atom that splits off an arriving molecule on a metal is assumed not to return. This method's transition states missed our check against measurements: r²SCAN+rVV10 put 18 of 19, mostly of small molecules on silicon and metals, lower against the gas than experiments do, and was off by 0.38 eV on average (76% of their mean size, or 3.7 decades in a rate at 250 °C), and rev-vdW-DF2 by 0.30 eV (59%). A second check judged r²SCAN+rVV10's mean errors by pass marks that we fixed beforehand. Its measurements are mostly of small molecules, and its desorptions mostly of weakly bound ones, near 200 K. The 55 free-energy barriers to desorption from metals were 22% off, mostly too high, which passes, but is no better than guessing one value for all (rev-vdW-DF2 was 30% off, mostly too low, and misses). Without Au and Ag r²SCAN+rVV10's error is 32%, which would miss. The 31 on bare oxides and graphite were 18% off, which passes (rev-vdW-DF2 was 29% off, and misses). The 20 prefactors of desorption were 1.5 decades off, mostly too high, which only just passes, but is no better than guessing one value for all. The 16 free-energy barriers to a first reaction on metals were 26% off, mostly too low, which misses (rev-vdW-DF2 was 26% off, mostly too low, and misses). The 14 free-energy barriers to a layer's decomposition on metals were 51% off, mostly too high, which misses, and is no better than guessing one value for all (rev-vdW-DF2 was 50% off, and misses). The worst was four times too high, in a perfect layer that left its fragments no free site, and 3 more layers gave no value. The 10 chances that a precursor reacts at a collision were 4.2 decades off, too high in 8, which misses, and is no better than guessing one value for all (rev-vdW-DF2 was 4.0 decades off, too high in 8, and misses). About half of those references are our estimates from the dose that saturates a face, whereas the calculation is for its best site. The 12 chances that H₂ or CH₄ reacts at a collision with a metal were 1.6 decades off, too high in 12, which passes (rev-vdW-DF2 was 1.0 decades off, too high in 10, and passes). The 43 full layers' densities were 27% off, which misses. On metals the outcome was right for 42 of 43 molecules that react on heating, and 18 of 27 that leave whole, which misses. Another 5 of its slowest cases hadn't ended. No rate was checked for a precursor of Mo, Ru or Hf, on a native oxide, or for any precursor on a layer. These are calculated steps on ideal slabs, and no forecast of whether or where a film grows, even where the methods agree. A rule that we built on such steps called 22 of 50 published cases of selective deposition rightly (44%), where always saying “no selectivity” gets 25."], "members": [{"member": "amorphous Al₂O₃ with 7.2 OH per nm²", "note": "C₆H₆O₃P* + H* → C₆H₆ + HO₃P*. A stretch of its way has no located saddle, and a higher one may lie there. Another reaction is quicker, but mostly turns back (C₆H₆O₃P* + H* → PhPO₃H₂). In r²SCAN+rVV10 that rate is 10^-12.2 s⁻¹. The layer is crowded, in that its weakest molecule gains 0.7 eV less than a lone one in r²SCAN+rVV10. Any one molecule's loss can relieve that, so a fast loss may only thin the layer.", "r²SCAN+rVV10": 2.62, "rev-vdW-DF2": 2.46, "optB88-vdW": 2.63, "HSE06-D3(BJ)": 2.68, "ωB97M-V": 2.81}, {"member": "amorphous HfO₂ with 6.7 OH per nm²", "note": "C₆H₆O₃P* + H* → C₆H₆ + HO₃P*. In r²SCAN+rVV10 its products lie 0.23 eV above that top, which can matter more to its rate. In r²SCAN+rVV10 that rate is 10^-11.1 s⁻¹. The layer is crowded, in that its weakest molecule gains 1.1 eV less than a lone one in r²SCAN+rVV10. Any one molecule's loss can relieve that, so a fast loss may only thin the layer.", "r²SCAN+rVV10": 2.5, "rev-vdW-DF2": 2.27, "optB88-vdW": 2.23, "HSE06-D3(BJ)": 2.75, "ωB97M-V": 2.69}, {"member": "bare Cu(111)", "note": "2 PC₆H₆O₃* → PC₆H₆O₂* + PC₆H₅O₃* + HO*. No value is given, since a reaction is crossed far faster than any lasts, so that the rate would rest on what happens next. Its cell is the wider one. In 2 PC₆H₆O₃* → PC₆H₆O₂* + PC₆H₅O₃* + HO* nothing was followed to the gas. Its products lie where the path ended, which may be far above their lowest places. So the molecule may decompose nearly as fast as it crosses that top. An acid's layer on a metal may also decompose by C–H scission, which wasn't searched, and so may go far sooner than this."}, {"member": "bare TiN(100)", "note": "2 PC₆H₆O₃* → PC₆H₆O₂* + PC₆H₅O₃* + HO*. A stretch of its way has no located saddle, and a higher one may lie there. No value is given, since a reaction is crossed far faster than any lasts, so that the rate would rest on what happens next. Its cell is the wider one. In 2 PC₆H₆O₃* → PC₆H₆O₂* + PC₆H₅O₃* + HO* nothing was followed to the gas. Its products lie where the path ended, which may be far above their lowest places. So the molecule may decompose nearly as fast as it crosses that top. An acid's layer on a metal may also decompose by C–H scission, which wasn't searched, and so may go far sooner than this. "}, {"member": "methylated amorphous SiO₂ (a model of SiOCH), with 2.8 Si–CH₃ and 1.4 OH per nm²", "note": "C₆H₆O₃P* + H* → C₆H₆ + HO₃P*. A stretch of its way has no located saddle, and a higher one may lie there. Its top has no imaginary vibration among the atoms that were moved, so it's very flat, or needs more of the face to move. Bonds other than its own changed too, and the energies include that. In r²SCAN+rVV10 that rate is 10^-17.6 s⁻¹.", "r²SCAN+rVV10": 3.19, "rev-vdW-DF2": 2.98, "optB88-vdW": 3.04, "HSE06-D3(BJ)": 3.43, "ωB97M-V": 3.43}], "agreement": {"margin": 0.05, "all methods": {"on_each_member's_sign": {"agree": 3, "disagree": 0}, "on_each_pair's_order": {"agree": 2, "disagree": 1}}, "rev-vdW-DF2 against r²SCAN+rVV10": {"on_each_member's_sign": {"agree": 3, "disagree": 0}, "on_each_pair's_order": {"agree": 3, "disagree": 0}, "mean_difference": -0.2, "mean_absolute_difference_as_percent_of_the_mean_size": 7.2, "mean_absolute_difference_in_changes_between_members_as_percent_of_their_mean_size": 10.1}, "optB88-vdW against r²SCAN+rVV10": {"on_each_member's_sign": {"agree": 3, "disagree": 0}, "on_each_pair's_order": {"agree": 3, "disagree": 0}, "mean_difference": -0.137, "mean_absolute_difference_as_percent_of_the_mean_size": 5.2, "mean_absolute_difference_in_changes_between_members_as_percent_of_their_mean_size": 40.6}, "HSE06-D3(BJ) against r²SCAN+rVV10": {"on_each_member's_sign": {"agree": 3, "disagree": 0}, "on_each_pair's_order": {"agree": 2, "disagree": 1}, "mean_difference": 0.183, "mean_absolute_difference_as_percent_of_the_mean_size": 6.6, "mean_absolute_difference_in_changes_between_members_as_percent_of_their_mean_size": 27.5}, "ωB97M-V against r²SCAN+rVV10": {"on_each_member's_sign": {"agree": 3, "disagree": 0}, "on_each_pair's_order": {"agree": 3, "disagree": 0}, "mean_difference": 0.207, "mean_absolute_difference_as_percent_of_the_mean_size": 7.5, "mean_absolute_difference_in_changes_between_members_as_percent_of_their_mean_size": 7.2}}}]}